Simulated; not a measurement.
{"formula": "MgZr2Ni9", "space_group": "P4/mmm", "property": "magnetic moments under pressure", "method": {"name": "r²SCAN, from cells of slightly less and more volume with the shape and atoms relaxed, at 0 K", "program": "dft", "known_error": "In our tests of r²SCAN on three strongly magnetic metals, the net moment's fall with pressure was within 12% of the measured one in two of them, but three times too small in YFe₂, and in 29 crystals whose d ln m/d ln V was 1 or more, another meta-GGA found no magnetic order in half, and typically differed by a factor of two in the rest."}, "notes": ["The remaining notes are on the crystal's structure and ground state.", "r²SCAN can give a metal moments that are too large, or that the real one lacks, and can choose the wrong order."], "caution": "The crystal's structure or ground state is in some doubt; see the notes after the results.", "values": {"log_moment_slope_with_log_volume": 1.29, "hydrostatic_bulk_modulus_GPa": 173}, "structure": {"cell": {"a": 3.693, "c": 10.951}, "sites": [["Mg", "1a", 0, 0, 0], ["Zr", "2g", 0, 0, 0.3273], ["Ni", "1c", 0.5, 0.5, 0], ["Ni", "2e", 0, 0.5, 0.5], ["Ni", "2h", 0.5, 0.5, 0.3314], ["Ni", "4i", 0, 0.5, 0.1598]], "relaxed_in": "r²SCAN", "starting_structure": "a calculated one from the Alexandria database"}, "ground_state": {"method": "r²SCAN", "program": "dft", "energy_above_hull_meV_per_atom": 50, "magnetic_order": "ferromagnetic", "kind_of_order_is_decided_in_this_method": false}, "notes_on_the_results": {"notes": ["With 2% less and more volume (steps of 0.02 in ln V), and the shape and atoms relaxed, in the same magnetic order, the pressure changes by +3.61 and −3.30 GPa, which is a bulk modulus of 173 GPa. Each 1% of volume changes a by 0.33% and c by 0.35%.", "The integral of the spin density's size, which is 0.18 μB per atom, changes by −2.56% when squeezed and by +2.59% when stretched, so d ln m/d ln V is 1.29. The net moment changes by −0.010 and +0.009 μB per formula unit.", "The remaining notes are on the crystal's structure and ground state.", "The magnetic order is undecided, since the lowest states are too close to rank with confidence."]}, "run_times": {"this_property": ["r²SCAN relaxation in a fixed cell, 7 runs (12 atoms, 588 k-points, spin-polarised): from 9 s (1 step) to 57 s (4 steps) on 16 vCPUs, summing to 3.2 min."]}}